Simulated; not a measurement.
{"series": "Ions by the loss of OH from RuOₙ(OH)2, in the gas", "what_changes": "the number of O ligands, n", "about": "These values are gathered from the members' own records, and the series may have further members that aren't given here. A pair of members is compared in the methods that have both. The methods disagree on it if two put it in opposite orders, each by more than any stated margin, and it's otherwise too close to tell if one is within that margin. Signs are counted likewise. A percentage is null where the mean size is within the margin. Agreement between methods doesn't show that they're right.", "quantities": [{"quantity": "the threshold at 0 K of dissociative attachment, with the electron on what is lost, in eV", "methods_and_checks": ["A threshold is the least energy that an electron has to bring for the parts at rest, with no barrier or resonance calculated, and a negative one means that the step gives out energy. Single points in PySCF, in a triple-zeta basis with diffuse functions (quadruple zeta for CCSD(T)), on ωB97X-D3(BJ) structures, with a shared spin–orbit shift and, unless the value is vertical, zero-point energy. A member may never have been made. Each ion has the lowest form that any start reached. Other isomers weren't searched for, and may lie lower. Thresholds of attachment aren't checked against measurements."], "members": [{"member": "e⁻ + Ru(OH)2 → Ru(OH) + OH⁻", "ωB97M-V": 2.17, "PBE0-D3(BJ)": 2.37, "r²SCAN-D4": 2.47, "B2GP-PLYP-D3(BJ)": 2.26, "CCSD(T)": 2.36}, {"member": "e⁻ + RuO(OH)2 → RuO(OH) + OH⁻", "note": "The methods disagree on the spin of RuO(OH)2: the singlet is lower in ωB97M-V, by up to 0.05 eV. The relaxed RuO(OH)2 is taken as the triplet in every method. The methods disagree on the spin of RuO(OH): the quartet is lower in r²SCAN-D4, by up to 0.03 eV. The relaxed RuO(OH) is taken as the doublet in every method.", "ωB97M-V": 1.57, "PBE0-D3(BJ)": 1.92, "r²SCAN-D4": 2.19, "B2GP-PLYP-D3(BJ)": 1.63, "CCSD(T)": 1.53}, {"member": "e⁻ + RuO2(OH)2 → RuO2(OH) + OH⁻", "ωB97M-V": 1.0, "PBE0-D3(BJ)": 1.2, "r²SCAN-D4": 1.4, "B2GP-PLYP-D3(BJ)": 1.2, "CCSD(T)": 1.06}], "agreement": {"margin": 0.05, "all methods": {"on_each_member's_sign": {"agree": 3, "disagree": 0}, "on_each_pair's_order": {"agree": 3, "disagree": 0}}, "PBE0-D3(BJ) against ωB97M-V": {"on_each_member's_sign": {"agree": 3, "disagree": 0}, "on_each_pair's_order": {"agree": 3, "disagree": 0}, "mean_difference": 0.25, "mean_absolute_difference_as_percent_of_the_mean_size": 15.8, "mean_absolute_difference_in_changes_between_members_as_percent_of_their_mean_size": 12.8}, "r²SCAN-D4 against ωB97M-V": {"on_each_member's_sign": {"agree": 3, "disagree": 0}, "on_each_pair's_order": {"agree": 3, "disagree": 0}, "mean_difference": 0.44, "mean_absolute_difference_as_percent_of_the_mean_size": 27.8, "mean_absolute_difference_in_changes_between_members_as_percent_of_their_mean_size": 27.4}, "B2GP-PLYP-D3(BJ) against ωB97M-V": {"on_each_member's_sign": {"agree": 3, "disagree": 0}, "on_each_pair's_order": {"agree": 3, "disagree": 0}, "mean_difference": 0.117, "mean_absolute_difference_as_percent_of_the_mean_size": 7.4, "mean_absolute_difference_in_changes_between_members_as_percent_of_their_mean_size": 12.0}, "CCSD(T) against ωB97M-V": {"on_each_member's_sign": {"agree": 3, "disagree": 0}, "on_each_pair's_order": {"agree": 3, "disagree": 0}, "mean_difference": 0.07, "mean_absolute_difference_as_percent_of_the_mean_size": 6.1, "mean_absolute_difference_in_changes_between_members_as_percent_of_their_mean_size": 19.7}}}, {"quantity": "the threshold at 0 K of dissociative ionisation, in eV", "methods_and_checks": ["A threshold is the least energy that an electron has to bring for the parts at rest, with no barrier or resonance calculated, and a negative one means that the step gives out energy. Single points in PySCF, in a triple-zeta basis with diffuse functions (quadruple zeta for CCSD(T)), on ωB97X-D3(BJ) structures, with a shared spin–orbit shift and, unless the value is vertical, zero-point energy. A member may never have been made. Each ion has the lowest form that any start reached. Other isomers weren't searched for, and may lie lower. The check that follows covers only the members that are marked as within it. On 16 measured thresholds of dissociative ionisation (of halomethanes, three hydrides and three carbonyls), ωB97M-V is off by a mean of 0.25 eV (2.1%), which passes the limit of 3% that was set beforehand, as do its trends."], "members": [{"member": "e⁻ + Ru(OH)2 → Ru(OH)⁺ + OH + 2 e⁻", "ωB97M-V": 11.56, "PBE0-D3(BJ)": 11.56, "r²SCAN-D4": 11.71, "B2GP-PLYP-D3(BJ)": 11.62, "CCSD(T)": 11.74}, {"member": "e⁻ + RuO(OH)2 → RuO(OH)⁺ + OH + 2 e⁻", "note": "The methods disagree on the spin of RuO(OH)2: the singlet is lower in ωB97M-V, by up to 0.05 eV. The relaxed RuO(OH)2 is taken as the triplet in every method.", "ωB97M-V": 11.65, "PBE0-D3(BJ)": 11.91, "r²SCAN-D4": 12.25, "B2GP-PLYP-D3(BJ)": 11.57, "CCSD(T)": 11.67}, {"member": "e⁻ + RuO2(OH)2 → RuO2(OH)⁺ + OH + 2 e⁻", "ωB97M-V": 12.84, "PBE0-D3(BJ)": 12.85, "r²SCAN-D4": 12.87, "B2GP-PLYP-D3(BJ)": 12.56, "CCSD(T)": 12.69}], "agreement": {"margin": 0.05, "all methods": {"on_each_member's_sign": {"agree": 3, "disagree": 0}, "on_each_pair's_order": {"agree": 2, "disagree": 1}}, "PBE0-D3(BJ) against ωB97M-V": {"on_each_member's_sign": {"agree": 3, "disagree": 0}, "on_each_pair's_order": {"agree": 3, "disagree": 0}, "mean_difference": 0.09, "mean_absolute_difference_as_percent_of_the_mean_size": 0.7, "mean_absolute_difference_in_changes_between_members_as_percent_of_their_mean_size": 20.3}, "r²SCAN-D4 against ωB97M-V": {"on_each_member's_sign": {"agree": 3, "disagree": 0}, "on_each_pair's_order": {"agree": 3, "disagree": 0}, "mean_difference": 0.26, "mean_absolute_difference_as_percent_of_the_mean_size": 2.2, "mean_absolute_difference_in_changes_between_members_as_percent_of_their_mean_size": 44.5}, "B2GP-PLYP-D3(BJ) against ωB97M-V": {"on_each_member's_sign": {"agree": 3, "disagree": 0}, "on_each_pair's_order": {"agree": 2, "disagree": 0, "too_close_to_tell": 1}, "mean_difference": -0.1, "mean_absolute_difference_as_percent_of_the_mean_size": 1.2, "mean_absolute_difference_in_changes_between_members_as_percent_of_their_mean_size": 26.6}, "CCSD(T) against ωB97M-V": {"on_each_member's_sign": {"agree": 3, "disagree": 0}, "on_each_pair's_order": {"agree": 2, "disagree": 1}, "mean_difference": 0.0167, "mean_absolute_difference_as_percent_of_the_mean_size": 1.0, "mean_absolute_difference_in_changes_between_members_as_percent_of_their_mean_size": 25.8}}}, {"quantity": "the threshold at 0 K of dissociative attachment, with the electron on what remains, in eV", "methods_and_checks": ["A threshold is the least energy that an electron has to bring for the parts at rest, with no barrier or resonance calculated, and a negative one means that the step gives out energy. Single points in PySCF, in a triple-zeta basis with diffuse functions (quadruple zeta for CCSD(T)), on ωB97X-D3(BJ) structures, with a shared spin–orbit shift and, unless the value is vertical, zero-point energy. A member may never have been made. Each ion has the lowest form that any start reached. Other isomers weren't searched for, and may lie lower. Thresholds of attachment aren't checked against measurements."], "members": [{"member": "e⁻ + Ru(OH)2 → Ru(OH)⁻ + OH", "note": "The triplet of Ru(OH)⁻ lies too close to its quintet to be sure of its spin.", "ωB97M-V": 3.03, "PBE0-D3(BJ)": 3.05, "r²SCAN-D4": 3.03, "B2GP-PLYP-D3(BJ)": 3.01, "CCSD(T)": 2.9}, {"member": "e⁻ + RuO(OH)2 → RuO(OH)⁻ + OH", "note": "The methods disagree on the spin of RuO(OH)2: the singlet is lower in ωB97M-V, by up to 0.05 eV. The relaxed RuO(OH)2 is taken as the triplet in every method. The methods disagree on the spin of RuO(OH)⁻: the quintet is lower in PBE0-D3(BJ), by up to 0.03 eV. The relaxed RuO(OH)⁻ is taken as the singlet in every method. Its own record has more doubts.", "ωB97M-V": 1.72, "PBE0-D3(BJ)": 2.0, "r²SCAN-D4": 2.23, "B2GP-PLYP-D3(BJ)": 1.74, "CCSD(T)": 1.54}, {"member": "e⁻ + RuO2(OH)2 → RuO2(OH)⁻ + OH", "ωB97M-V": -0.22, "PBE0-D3(BJ)": 0.06, "r²SCAN-D4": 0.49, "B2GP-PLYP-D3(BJ)": 0.28, "CCSD(T)": 0.0}], "agreement": {"margin": 0.05, "all methods": {"on_each_member's_sign": {"agree": 2, "disagree": 1}, "on_each_pair's_order": {"agree": 3, "disagree": 0}}, "PBE0-D3(BJ) against ωB97M-V": {"on_each_member's_sign": {"agree": 2, "disagree": 1}, "on_each_pair's_order": {"agree": 3, "disagree": 0}, "mean_difference": 0.193, "mean_absolute_difference_as_percent_of_the_mean_size": 11.7, "mean_absolute_difference_in_changes_between_members_as_percent_of_their_mean_size": 8.0}, "r²SCAN-D4 against ωB97M-V": {"on_each_member's_sign": {"agree": 2, "disagree": 1}, "on_each_pair's_order": {"agree": 3, "disagree": 0}, "mean_difference": 0.407, "mean_absolute_difference_as_percent_of_the_mean_size": 24.5, "mean_absolute_difference_in_changes_between_members_as_percent_of_their_mean_size": 21.8}, "B2GP-PLYP-D3(BJ) against ωB97M-V": {"on_each_member's_sign": {"agree": 2, "disagree": 1}, "on_each_pair's_order": {"agree": 3, "disagree": 0}, "mean_difference": 0.167, "mean_absolute_difference_as_percent_of_the_mean_size": 10.9, "mean_absolute_difference_in_changes_between_members_as_percent_of_their_mean_size": 16.0}, "CCSD(T) against ωB97M-V": {"on_each_member's_sign": {"agree": 2, "disagree": 0, "too_close_to_tell": 1}, "on_each_pair's_order": {"agree": 3, "disagree": 0}, "mean_difference": -0.03, "mean_absolute_difference_as_percent_of_the_mean_size": 10.7, "mean_absolute_difference_in_changes_between_members_as_percent_of_their_mean_size": 12.3}}}]}